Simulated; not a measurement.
{"formula": "YbAgGe", "space_group": "P-62m", "property": "relaxed structure and ground state", "method": {"name": "LDA", "program": "dft", "in_general": "The crystal is relaxed with density functional theory in a plane-wave PAW code, using LDA, the local density approximation, with spin. DFT starts from a learned potential's guess (PET-MAD or PET-OMat) where that lies near the starting structure, and from the starting structure too where the guess goes far. A few collinear magnetic orders are tried wherever a moment survives, and the relaxation keeps the starting symmetry unless such an order lowers it. All this is at 0 K, for perfectly ordered crystals, without zero-point energy, spin–orbit coupling, a Hubbard U or long-range dispersion forces.", "caveats": ["Its PAW files were made for PBE, and in tests two programs' LDA formation energies typically differed by 0.01 eV per atom, and by 0.02 in oxides."]}, "notes": ["Yb's 4f electrons are in the valence. Functionals often place such levels poorly, and we haven't tested LDA on them."], "structure": {"cell": {"a": 6.903, "c": 4.169}, "sites": [["Yb", "3f", 0.4222, 0, 0], ["Ag", "3g", 0.7543, 0, 0.5], ["Ge", "1a", 0, 0, 0], ["Ge", "2d", "1/3", "2/3", 0.5]], "relaxed_in": "LDA", "starting_structure": "a measured one from the Crystallography Open Database", "before_relaxation": {"space_group": "P-62m", "cell": {"a": 7.052, "c": 4.139}, "sites": [["Yb", "3f", 0.4184, 0, 0], ["Ag", "3g", 0.7499, 0, 0.5], ["Ge", "1a", 0, 0, 0], ["Ge", "2d", "1/3", "2/3", 0.5]]}}, "values": {"volume_Å3_per_atom": 19.12, "density_g_per_cm3": 10.24, "formation_energy_eV_per_atom": -0.58, "band_gap_eV": 0.0, "magnetic_order": "none"}, "measured": ["Measured at an unlisted temperature: a = 7.052 Å and c = 4.139 Å (Zeitschrift für Kristallographie 212, 58, 1997; COD 8103393). The relaxed volume is 3.5% smaller. In the measured cell, the relaxed fractional coordinates put every atom within 0.04 Å of its measured place."], "notes_on_the_results": {"notes": ["Relaxed YbAgGe: space group P-62m, 9 atoms in the primitive cell, 19.12 Å³ per atom, 10.24 g/cm³", "Neighbours: Yb has 5 Ge (1 at 2.91 and 4 at 2.93 Å), 6 Ag (2 at 3.10 and 4 at 3.28 Å) and 4 Yb at 3.57 Å. Ag has 4 Ge (2 at 2.66 and 2 at 2.69 Å), 2 Ag at 2.94 Å and 6 Yb (2 at 3.10 and 4 at 3.28 Å). Ge1 has 6 Ag at 2.69 Å and 3 Yb at 2.91 Å. Ge2 has 3 Ag at 2.66 Å and 6 Yb at 2.93 Å. The shortest Ge–Ge distance is 3.99 Å.", "Formation energy: −0.580 eV per atom, from fcc Yb (space group Fm-3m), fcc Ag (space group Fm-3m) and Ge (space group Fd-3m).", "Magnetism: no moments. No lower state came from starting with parallel or opposed spins.", "Band gap (LDA): none, so it is a metal. The density of states at the Fermi level, averaged over about 0.1 eV, is 1.10 per eV per atom."]}, "run_times": {"this_calculation": ["LDA single point, 11 runs: from 7 s (9 atoms, 225 k-points, light settings) to 96 s (9 atoms, 225 k-points, spin-polarised, light settings) on 4 vCPUs, summing to 5.9 min.", "LDA single point, 3 runs (18 atoms, spin-polarised, light settings): from 74 s (180 k-points) to 2.9 min (162 k-points) on 16 vCPUs, summing to 5.7 min.", "LDA relaxation, 2 runs (9 atoms): 1.7 min (243 k-points, 7 steps) and 2.3 min (588 k-points, 4 steps) on 4 vCPUs.", "LDA single point with band energies (9 atoms, 360 k-points, bands at 134 k-points): 76 s on 4 vCPUs (Intel Xeon).", "Together these used 2.3 vCPU-hours."]}}